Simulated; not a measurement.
{"formula": "Sr2CaIrO6", "space_group": "Fm-3m", "property": "electric field gradients and quadrupole couplings", "method": {"name": "r²SCAN", "program": "dft", "known_error": "In our tests on 74 crystals, none a known magnet or with a U, 83 quadrupole couplings lay typically 10% from the measured ones, but small ones can be far off, and in four salts with nearly degenerate d orbitals Fe's Mössbauer splittings were mostly 1.6 to 3 times too large."}, "notes": ["The gradients are for atoms at rest. Vzz is the tensor's principal value of largest size. A coupling is the size of eQVzz/h, for the isotope's tabulated quadrupole moment Q (Stone, IAEA, INDC(NDS)-0833, 2021).", "Spin–orbit coupling is left out, which can move the gradients at and beside Ir. In our tests it moved some heavy elements' by next to nothing, and Bi's in Bi₂Se₃ by over half.", "The gradients are those of the magnetic state, whose order, uneven filling of the orbitals or slight distortion can give a site a gradient or an asymmetry that the structure's symmetry forbids. Where it makes a site's atoms differ, the largest is given. An NQR line leaves out the hyperfine field of that order, which would split it.", "The remaining notes are on the crystal's structure and ground state.", "The magnetic orders were compared without spin–orbit coupling, which is strong on Ir, and can change which is lowest.", "r²SCAN can choose the wrong magnetic order, or give one to a crystal that really has none."], "caution": "The crystal's structure or ground state is in some doubt; see the notes after the results.", "values": {"sites": {"Sr": {"Vzz_1e21_V_per_m2": 0.164, "asymmetry": 0.0, "isotope": "87Sr", "quadrupole_coupling_size_MHz": 1.21, "highest_NQR_line_MHz": 0.202}, "Ca": {"Vzz_1e21_V_per_m2": -0.135, "asymmetry": 0.0, "isotope": "43Ca", "quadrupole_coupling_size_MHz": 0.133, "highest_NQR_line_MHz": 0.029}, "Ir": {"Vzz_1e21_V_per_m2": null}, "O": {"Vzz_1e21_V_per_m2": 5.65, "asymmetry": 0.05, "Vzz_axis": "along ⟨100⟩ (towards a neighbouring Ir)", "isotope": "17O", "quadrupole_coupling_size_MHz": 3.5, "highest_NQR_line_MHz": 1.05}}}, "structure": {"cell": {"a": 8.22}, "sites": [["Sr", "8c", 0.25, 0.25, 0.25], ["Ca", "4a", 0, 0, 0], ["Ir", "4b", 0.5, 0.5, 0.5], ["O", "24e", 0.2678, 0, 0]], "relaxed_in": "r²SCAN", "starting_structure": "a calculated one from the Open Quantum Materials Database"}, "ground_state": {"method": "r²SCAN", "program": "dft", "energy_above_hull_meV_per_atom": 49, "magnetic_order": "antiferromagnetic"}, "notes_on_the_results": {"notes": ["In 10²¹ V/m², Vzz comes out as −0.28 (asymmetry 0.00) at Ir. That isn't given as a value, since this run lacks the harder PAW data that we use for that element.", "Among the atoms of O, Vzz lies along 3 different directions.", "By Löwdin's projections, O's p orbital along the axis of Vzz holds 1.54 electrons, and the two across it 1.70 each on average. These counts move charge from anions to cations, so they compare only between sites with like neighbours, and to about 0.03 electron. In our tests an imbalance of under 0.2 electron followed the gradient poorly.", "The remaining notes are on the crystal's structure and ground state.", "The crystal lies 49 meV per atom above another structure of this formula, one from the Materials Project in space group P2_1/c.", "Without a U, the gap in r²SCAN of a compound with moments on an open d shell can be several times too narrow."]}, "run_times": {"this_property": ["r²SCAN single point with electric field gradients (20 atoms, 150 k-points, spin-polarised): 27 s on 16 vCPUs (Intel Xeon).", "r²SCAN single point (20 atoms, 150 k-points, spin-polarised): 25 s on 16 vCPUs (Intel Xeon).", "Together these used 14 vCPU-minutes."]}}